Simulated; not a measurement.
{"formula": "GaVO3", "space_group": "P6_3/mmc", "property": "lattice thermal conductivity", "of": {"temperature_K": 300}, "method": {"name": "harmonic phonons by finite displacements in r²SCAN+U", "program": "Our DFT code for the forces and phonopy 4.13 for the interpolation, with our own scripts for the force constants and sums", "known_error": "In our tests of r²SCAN, 11 of 136 crystals with a measured structure had an imaginary mode, and in 7 crystals whose lowest mode was at 20i to 73i cm⁻¹, VASP's lay within 9 cm⁻¹ of it."}, "notes": ["The remaining notes are on the crystal's structure and ground state.", "In our tests on oxides, the gap in r²SCAN with a U missed measured ones by 0.5 eV on average, and was about as often too wide as too narrow.", "r²SCAN+U can choose the wrong magnetic order, or give one to a crystal that really has none."], "caution": "Some of these results are doubtful; see the notes after them.", "values": {"conductivity_W_per_m_K": null}, "structure": {"cell": {"a": 3.212, "c": 11.615}, "sites": [["Ga", "2c", "1/3", "2/3", 0.25], ["V", "2a", 0, 0, 0], ["O", "2b", 0, 0, 0.25], ["O", "4f", "1/3", "2/3", 0.0805]], "relaxed_in": "r²SCAN+U (U = 1 eV on V)", "starting_structure": "a calculated one from the Alexandria database"}, "ground_state": {"method": "r²SCAN+U", "program": "our DFT code", "energy_above_hull_meV_per_atom": 63, "magnetic_order": "ferromagnetic", "kind_of_order_is_decided_in_this_method": false}, "notes_on_the_results": {"notes": ["No conductivity was calculated, since the Boltzmann equation needs every phonon to be real.", "There are imaginary modes at 4 of the 8 wavevectors that were calculated. The lowest calculated mode is 133i cm⁻¹ at K. It has 57% of its kinetic energy on O and 43% on V. O moves furthest. So the crystal would distort at 0 K, unless zero-point motion prevents it. Heat can make such a structure stable, which harmonic phonons can't show.", "The remaining notes are on the crystal's structure and ground state.", "The crystal lies 63 meV per atom above another structure of this formula, one from our own calculations in space group C2/c.", "The magnetic order is undecided, since the lowest states are too close to rank with confidence.", "The gap depends on the order: in r²SCAN+U and on the same k-points, another state, with opposed spins and no net moment, has a gap that is 0.09 eV wider."]}, "run_times": {"this_property": ["Our DFT code, r²SCAN+U single point (10 atoms, 432 k-points, spin-polarised): 20 s on 4 vCPUs (AMD EPYC).", "Our DFT code, r²SCAN+U single point, 37 runs (spin-polarised): from 37 s (10 atoms, 432 k-points) to 8.2 min (60 atoms, 72 k-points) on 16 vCPUs (AMD EPYC), summing to 1.8 h.", "Our DFT code, PBEsol+U single point, 5 runs (10 atoms, spin-polarised): from 5 s (72 k-points, light settings) to 13 s (576 k-points) on 4 vCPUs (AMD EPYC), summing to 41 s.", "Our DFT code, PBEsol+U search for the lowest filling of the orbitals, 2 runs (10 atoms, 50 k-points, spin-polarised, light settings): 3 to 16 s each on 4 vCPUs (AMD EPYC).", "Our DFT code, PBEsol+U relaxation (10 atoms, 98 k-points, spin-polarised, 6 steps): 12 s on 4 vCPUs (AMD EPYC).", "Our DFT code, PBEsol+U single point with band energies, 3 runs (10 atoms, 576 k-points, spin-polarised): from 11 s (bands at 14 k-points) to 16 s (bands at 80 k-points) on 4 vCPUs (AMD EPYC), summing to 40 s.", "Our DFT code, PBEsol+U DFPT permittivity and Born charges with their ground state (10 atoms, 300 k-points, 400-point k-mesh for the field's response in a reduced basis, 784-point k-mesh for the sum of the electric susceptibility, spin-polarised): 2.2 min on 16 vCPUs (AMD EPYC).", "phonopy, phonon spectrum and thermal properties from given force constants (10 atoms): 3 s on 4 vCPUs (Intel Xeon).", "phonopy, phonon density of states from given force constants (10 atoms): 2 s on 4 vCPUs (AMD EPYC).", "Together these used 29 vCPU-hours."]}}